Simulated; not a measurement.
{"formula": "ZrCuSn", "space_group": "Pnma", "property": "vacancy", "of": {"defect": "Sn vacancy", "ends_as": "Cu on Sn's site beside a vacancy of Cu", "charge": 0}, "method": {"name": "r²SCAN supercell, relaxed in a fixed cell", "program": "dft", "known_error": "In 25 pure metals the vacancy's energy was 0.3 eV from the measured one on average and up to 1.1 eV off; no alloy or metallic compound was checked, and of magnetic compounds only two oxides, whose O vacancies were 0.3 and 0.9 eV too high."}, "notes": ["It is in a supercell of 48 atoms that repeats every 10.2 Å.", "In the compound the chemical potential of Sn is at most its element's, and wherever it is lower, the vacancy costs less by as much.", "The values leave out spin–orbit coupling."], "caution": "The crystal's structure or ground state is in some doubt; see the notes after the results.", "structure": {"cell": {"a": 6.693, "b": 4.332, "c": 7.711}, "sites": [["Zr", "4c", 0.0006, 0.25, 0.2129], ["Cu", "4c", 0.3065, 0.25, 0.9129], ["Sn", "4c", 0.2191, 0.25, 0.5871]], "relaxed_in": "r²SCAN", "starting_structure": "a calculated one from the Materials Project"}, "values": {"formation_energy_with_its_atom_put_in_its_element_eV": 1.69, "the_same_with_no_atom_moved_eV": 3.62, "element_as": "grey Sn (space group Fd-3m)", "change_of_net_moment_muB": 0.0}, "ground_state": {"method": "r²SCAN", "program": "dft", "energy_above_hull_meV_per_atom": 0, "magnetic_order": "none"}, "notes_on_the_results": {"notes": ["Relaxing moves the nearest atoms: 4 Cu by 0.11 to 2.58 Å inwards; 5 Zr by 0.09 Å inwards on average. One Cu atom moves into the empty site and leaves its own, so the defect is an antisite beside a vacancy of Cu. The distances that shorten by 0.4 Å or more, to under 3.6 Å, are 1 Cu–Cu from 4.18 to 2.42 Å, 3 Cu–Zr from 5.20 to 2.83 Å and 2 Cu–Cu from 3.63 to 2.42 Å.", "A learned potential (PET-OMat) gave DFT its first guess. It also pushed the atoms around this vacancy to look for other minima, and the lowest that it reached in that way led DFT to the form that counts. Such a search can miss a still lower one. Also relaxed: the same site from the undistorted crystal, 1.49 eV higher (its largest move is Cu's 0.49 Å and its shortest new contact is Cu–Sn at 3.43 Å). That comparison is only on the relaxation's coarser k-points.", "The remaining notes are on the crystal's structure and ground state.", "Learned potentials relaxed some other structures of this formula and put them higher, and DFT didn't calculate them, so one may still be lower."]}, "run_times": {"this_property": ["The learned potential PET-OMat, relaxations of a supercell with a vacancy (47 atoms, 1 defect position): 61 s on 16 vCPUs (AMD EPYC).", "r²SCAN relaxation in a fixed cell, 3 runs (16 k-points): from 51 s (47 atoms, 5 steps) to 2.1 min (47 atoms, 6 steps) on 16 vCPUs (Intel Xeon), summing to 4.0 min.", "r²SCAN single point, 7 runs: from 29 s (12 atoms, 768 k-points) to 5.2 min (47 atoms, 192 k-points) on 16 vCPUs (Intel Xeon), summing to 13 min.", "r²SCAN single point (12 atoms, 64 k-points): 17 s on 4 vCPUs (Intel Xeon).", "Together these used 4.7 vCPU-hours.", "Its runs, timed or not, include those on the perfect crystal, but not any shared ones behind its element's energy."]}}